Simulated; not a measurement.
{"formula": "C4H6PtS6", "space_group": "P2_1/c", "property": "core-level shift in X-ray photoemission", "of": {"line": "S 2p", "reference": "2H-TaS₂, in space group 194"}, "method": {"name": "r²SCAN without spin–orbit coupling, with a core electron taken out of one atom in a supercell of 68 atoms, and the valence electrons relaxed (ΔSCF). Our own script subtracts the reference crystal's result", "program": "VASP 6.6.1, with our DFT code and pydefect 0.10.1 for a charged supercell's images", "known_error": "In our tests on 31 lines of mostly covalent crystals with a gap and no oxygen or halogen, it missed the measured shifts by 0.3 eV on average, usually too high, and by about 0.9 in diamond, AlN and ZnS, while in ionic oxides most shifts were about 1 eV too high."}, "notes": ["The hole leaves the supercell charged. The screening part includes a correction of +0.42 eV for its periodic images, with the electrons' permittivity of 3.1 to 5.4 that our DFT code gives in r²SCAN.", "Counted from the valence band's top, as the known error's measurements of such crystals are too, a shift tells as much of that top as of the atom's charge. Counted from the Fermi level, as most spectra are, the line would lie higher by up to that top's real distance from the conduction band. The top is r²SCAN's, whose error differs between kinds of state, so a small shift between two crystals with unlike tops may be the functional's.", "The sites of S are numbered as the structure lists them, and a value without a site is the mean over its atoms.", "A positive shift is a higher binding energy than the reference's. The initial-state part is from the level's depth in the ground state, and the screening part is positive where the hole is screened less well than in the reference. Satellites, vibrations and surfaces are left out.", "The level's depth is from the crystal's own cell, and the screening part from two runs of the supercell with the same settings, with the hole and without. There the hole's atom is a species of its own, and the others may have softer PAW files.", "The reference was calculated at its measured structure."], "caution": "The crystal's structure or ground state is in some doubt; see the notes after the results.", "values": {"binding_energy_from_the_valence_band_top_eV": 163.2, "binding_energy_shift_eV": 2.39, "initial_state_part_eV": 1.44, "screening_part_eV": 0.94, "binding_energy_from_the_valence_band_top_by_site_eV": {"S1": 162.69, "S2": 162.94, "S3": 163.96}, "binding_energy_shift_by_site_eV": {"S1": 1.88, "S2": 2.13, "S3": 3.15}, "initial_state_part_by_site_eV": {"S1": 0.99, "S2": 1.22, "S3": 2.11}, "screening_part_by_site_eV": {"S1": 0.88, "S2": 0.91, "S3": 1.04}, "counted_from": "the valence band's top", "reference_counted_from": "the Fermi level"}, "structure": {"cell": {"a": 5.83, "b": 6.16, "c": 14.9, "beta": 113.02}, "sites": [["Pt", "2a", 0, 0, 0], ["C", "4e", 0.1895, 0.0849, 0.7663], ["C", "4e", 0.4282, 0.0004, 0.8416], ["H", "4e", 0.0508, 0.1019, 0.7985], ["H", "4e", 0.1146, -0.0244, 0.7039], ["H", "4e", 0.2208, 0.2432, 0.7403], ["S", "4e", 0.2258, 0.1866, 0.5146], ["S", "4e", 0.3251, 0.6682, 0.6189], ["S", "4e", 0.4238, 0.7498, 0.384]], "relaxed_in": "r²SCAN+rVV10", "starting_structure": "a measured one from the Crystallography Open Database"}, "ground_state": {"method": "r²SCAN+rVV10", "program": "our DFT code", "energy_above_hull_meV_per_atom": 102, "magnetic_order": "none"}, "notes_on_the_results": {"notes": ["In r²SCAN, whose gaps are usually too narrow, the hole at S3 pulls an empty level down to the valence band, and 0.1 electrons fall into it. That makes the energy less sure than usual. If a real hole does so too, its line has satellites, and this is the energy of its best screened part.", "The remaining notes are on the crystal's structure and ground state.", "In our tests on crystals of molecules, so narrow a gap in r²SCAN+rVV10 was typically 25 to 40% narrower than HSE06's."]}, "run_times": {"this_property": ["Our DFT code, r²SCAN DFPT permittivity and Born charges with their ground state (34 atoms, 40 k-points, further k-points of its own for the field's response): 87 s on 16 vCPUs (Intel Xeon).", "pydefect, image-charge correction: 1 s on 4 vCPUs (AMD EPYC).", "Its runs, timed or not, include those on its reference."]}}